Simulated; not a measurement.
{"formula": "CH4NaO7P2Sm", "space_group": "P2_1/c", "property": "effective masses", "method": {"name": "r²SCAN+rVV10 without spin–orbit coupling or phonons, as the bare bands' conductivity masses, averaged over each edge's carriers at 300 K", "program": "Our DFT code and BoltzTraP2 26.3.1"}, "notes": ["A carrier's mass is the harmonic mean over directions.", "The distance to the next band is the least at one k-point, among the states within 0.1 eV of the edge.", "Real 4f levels, which are left out, can lie within the gap, and then take the place of a band edge.", "The remaining notes are on the crystal's structure and ground state.", "Sm is calculated as trivalent, with its 4f electrons held in the core, so their moment and levels are left out. Its PAW file is pslibrary's, regenerated with an added f projector that was set by agreement with VASP.", "Sm's empty 4f level may really lie below the conduction band, and narrow the gap.", "The gap in r²SCAN+rVV10 is usually too narrow, unless a real 4f level lies inside it."], "caution": "Some of these results are doubtful; see the notes after them.", "values": {"electron_mass_mₑ": 0.64, "electron_masses_by_direction_mₑ": {"at 20° from a": 0.61, "along b": 0.65, "at 20° from the normal to the ab plane": 0.66}, "electron_density_of_states_mass_mₑ": 0.61, "effective_density_of_conduction_states_at_300_K_per_cm3": 1.2e+19, "conduction_bottom_at": "Γ", "distance_to_the_next_conduction_band_eV": 0.22, "hole_mass_mₑ": 8.6, "hole_masses_by_direction_mₑ": {"along b": 5.0, "at 3° from a": 12, "at 3° from the normal to the ab plane": 15}, "hole_density_of_states_mass_mₑ": 9.3, "effective_density_of_valence_states_at_300_K_per_cm3": 7.1e+20, "valence_top_at": "Γ", "distance_to_the_next_valence_band_eV": 0.0}, "structure": {"cell": {"a": 6.662, "b": 14.883, "c": 6.66, "beta": 90.45}, "sites": [["Na", "4e", 0.1905, 0.0307, 0.135], ["Sm", "4e", 0.3258, 0.5969, 0.1052], ["H", "4e", -0.0032, 0.1955, 0.2498], ["H", "4e", 0.1443, 0.7095, 0.4353], ["H", "4e", 0.1843, 0.2074, 0.8935], ["H", "4e", 0.317, 0.2462, 0.6813], ["C", "4e", 0.291, 0.1879, 0.7772], ["P", "4e", 0.175, 0.0998, 0.6326], ["P", "4e", 0.4702, 0.6598, 0.6066], ["O", "4e", 0.0083, 0.6391, 0.9702], ["O", "4e", 0.0707, 0.6637, 0.3579], ["O", "4e", 0.1319, 0.0208, 0.7744], ["O", "4e", 0.3253, 0.0631, 0.4759], ["O", "4e", 0.3587, 0.598, 0.749], ["O", "4e", 0.3621, 0.7494, 0.5711], ["O", "4e", 0.4873, 0.113, 0.0937]], "relaxed_in": "r²SCAN+rVV10", "starting_structure": "a measured one from the Crystallography Open Database"}, "ground_state": {"method": "r²SCAN+rVV10", "program": "our DFT code", "energy_above_hull_meV_per_atom": 59, "magnetic_order_without_4f_moments": "none"}, "notes_on_the_results": {"notes": ["A check of the slopes at some points suggests that the interpolation makes the holes about 9% too heavy."], "on_the_method": {"known_error": "We have no test on bands as narrow as its holes', whose masses depend strongly on the functional, and whose real carriers often hop as small polarons."}}, "run_times": {"this_property": ["Our DFT code, r²SCAN+rVV10 single point with band energies, 7 runs (64 atoms, 16 k-points): from 14 s (bands at 1 k-point) to 2.6 min (bands at 320 k-points) on 16 vCPUs (AMD EPYC), summing to 8.8 min.", "BoltzTraP2, band interpolation and Boltzmann transport (64 atoms, 12 bands, 477 irreducible k-points): 17 s on 4 vCPUs (AMD EPYC).", "Together these used 2.4 vCPU-hours."]}}